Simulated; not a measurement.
{"formula": "YTeSe", "space_group": "Immm", "property": "band gap", "method": {"name": "HSE06, without phonons or spin–orbit coupling, but for the values that name the coupling", "program": "dft", "known_error": "In our tests HSE06 closed several narrow gaps, of up to 0.3 eV, and an optical one of 0.75 eV. A zero can also be false where the real crystal has a lower symmetry."}, "notes": ["The calculation keeps the crystal's symmetry, so it could miss a gap that needs orbitals or charges to order, or atoms to pair."], "values": {"band_gap_eV": 0.0, "band_gap_with_spin_orbit_eV": 0.0}, "structure": {"cell": {"a": 4.15, "b": 5.757, "c": 13.859}, "sites": [["Y", "4i", 0, 0, 0.3452], ["Te", "4g", 0, 0.2475, 0], ["Se", "4j", 0.5, 0, 0.2109]], "relaxed_in": "r²SCAN+rVV10", "starting_structure": "a calculated one from the Alexandria database"}, "ground_state": {"method": "r²SCAN+rVV10", "program": "dft", "energy_above_hull_meV_per_atom": 28, "band_gap_eV": 0.0, "band_gap_with_spin_orbit_eV": 0.0, "magnetic_order": "none"}, "notes_on_the_results": {"notes": ["When HSE06 is made self-consistent with spin–orbit coupling, any gap is still under 0.05 eV."]}, "run_times": {"this_property": ["HSE06 single point with band energies (6 atoms, 135 k-points, bands at 8 k-points): 29 s on 16 vCPUs (AMD EPYC).", "HSE06+SOC single point with band energies (6 atoms, 135 k-points, bands at 4 k-points): 3.5 min on 16 vCPUs (AMD EPYC).", "Together these used 63 vCPU-minutes."]}}